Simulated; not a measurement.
{"formula": "Hf3Ag2In2", "space_group": "C2/m", "property": "relaxed structure and formation energy", "method": {"name": "r²SCAN", "program": "dft", "known_error": "On alloys and other crystals with few anions or none in our tests, it missed measured formation enthalpies by 0.05 eV per atom and volumes by 1.5% on average. Its competing phases and elements may have used any of our builds. Put on one zero, their energies agreed within 0.13 meV per atom in nine of ten, but about one magnetic run in fifty ended in another state."}, "notes": ["A learned potential took the relaxation's first steps, and DFT finished it. No distortion of lower symmetry was looked for, except any that an order of spins or orbitals brings, so the crystal may be unstable against one.", "The values with spin–orbit coupling rest on a further run, with no atom moved and the spins started along c. All the others leave it out.", "The hull is built from a list of measured and predicted phases of these elements, in the same method. Most of those were relaxed by a learned potential and then loosely by DFT, which in a few left the potential's cell as it was.", "In our tests the cohesive energies of 22 transition metals missed by 0.4 eV per atom on average, and a compound carries its elements' errors in proportion.", "The states at the Fermi level are averaged over about 0.1 eV.", "A label such as Hf1 counts that element's sites, in the structure's order.", "The formation energy is relative to hcp Hf, fcc Ag and tetragonal In.", "Our list of phases has no other structure of this formula, so none was compared.", "r²SCAN can give a metal moments that are too large, or that the real one lacks, and can choose the wrong order."], "structure": {"cell": {"a": 11.767, "b": 3.256, "c": 7.681, "beta": 103.77}, "sites": [["Hf", "2a", 0, 0, 0], ["Hf", "4i", 0.1446, 0, 0.4039], ["Ag", "4i", 0.2887, 0, 0.8733], ["In", "4i", 0.4101, 0, 0.2887]], "relaxed_in": "r²SCAN", "before_relaxation": {"source": "a calculated one from the Alexandria database", "space_group": "C2/m", "cell": {"a": 11.887, "b": 3.223, "c": 7.814, "beta": 103.45}, "sites": [["Hf", "2a", 0, 0, 0], ["Hf", "4i", 0.1462, 0, 0.4051], ["Ag", "4i", 0.2906, 0, 0.8741], ["In", "4i", 0.411, 0, 0.2887]]}}, "values": {"formation_energy_eV_per_atom": -0.099, "energy_above_hull_meV_per_atom": 80, "cohesive_energy_eV_per_atom": 4.33, "band_gap_eV": 0.0, "states_at_fermi_level_per_eV_per_atom": 0.5, "unenhanced_sommerfeld_coefficient_mJ_per_K2_per_mol_of_atoms": 1.17, "density_g_per_cm3": 11.39, "volume_Å3_per_atom": 20.42, "magnetic_order": "antiferromagnetic", "kind_of_order_is_decided_in_this_method": true, "net_moment_μB_per_formula_unit": 0.0, "formation_energy_with_spin_orbit_eV_per_atom": -0.1, "band_gap_with_spin_orbit_eV": 0.0, "states_at_fermi_level_with_spin_orbit_per_eV_per_atom": 0.5, "dimensions_of_bonding": 3, "is_polar": false, "nearest_neighbours_Å": {"Ag–Ag": 2.85, "Ag–In": 2.88, "Hf–Ag": 2.93}, "neighbours": {"Hf1": "4 Ag at 2.94 Å, 4 In at 3.13 Å and 4 Hf (2 at 3.16 and 2 at 3.26 Å) [cuboctahedron]", "Hf2": "2 Ag at 2.93 Å, 5 Hf (2 at 3.04, 1 at 3.16 and 2 at 3.26 Å) and 5 In (2 at 3.06, 2 at 3.14 and 1 at 3.44 Å)", "Ag": "4 Ag (2 at 2.85 and 2 at 3.26 Å), 3 In (2 at 2.88 and 1 at 3.17 Å) and 4 Hf (2 at 2.93 and 2 at 2.94 Å)", "In": "3 Ag (2 at 2.88 and 1 at 3.17 Å), 7 Hf at 3.06 to 3.44 Å and 3 In (2 at 3.26 and 1 at 3.43 Å)"}, "lowest_mixture_of_other_formulas": [{"formula": "HfIn", "space_group": "P4/mmm", "share_of_atoms": 0.571, "formation_energy_eV_per_atom": -0.257, "structure_is_by_analogy": true}, {"formula": "HfAg", "space_group": "P4/nmm", "share_of_atoms": 0.286, "formation_energy_eV_per_atom": -0.11, "structure_is_from": "the Materials Project"}, {"formula": "Ag", "share_of_atoms": 0.143}], "energy_above_that_mixture_meV_per_atom": 80}, "run_times": {"relaxation_and_ground_state": ["The learned potential PET-MAD, first guess at the structure, which DFT may not use (7 atoms): 11 s on 4 vCPUs (Intel Xeon).", "r²SCAN single point, 6 runs (7 atoms): from 15 s (240 k-points, light settings) to 44 s (288 k-points, spin-polarised, light settings) on 4 vCPUs (Intel Xeon), summing to 3.2 min.", "r²SCAN single point, 7 runs (spin-polarised): from 17 s (14 atoms, 135 k-points, light settings) to 83 s (14 atoms, 144 k-points, light settings) on 16 vCPUs, summing to 4.2 min.", "r²SCAN relaxation (7 atoms, 288 k-points, spin-polarised, 6 steps): 25 s on 16 vCPUs (AMD EPYC).", "r²SCAN single point with band energies (14 atoms, 375 k-points, bands at 236 k-points, spin-polarised): 73 s on 16 vCPUs (AMD EPYC).", "r²SCAN single point with density of states (14 atoms, 81 k-points, 648-point k-mesh for the density of states, spin-polarised): 35 s on 16 vCPUs (AMD EPYC).", "r²SCAN+SOC single point with density of states (14 atoms, 81 k-points, 648-point k-mesh for the density of states): 2.2 min on 16 vCPUs (AMD EPYC).", "Together these used 2.5 vCPU-hours."]}}